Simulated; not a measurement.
{"formula": "CsH2PO2", "space_group": "Pnma", "property": "spin–orbit splittings at the band edges", "method": {"name": "r²SCAN with spin–orbit coupling", "program": "dft", "known_error": "In our tests on 11 semiconductors with no atom heavier than tellurium, r²SCAN's split-off energies were typically 5% under the measured ones (in Carrier and Wei, arXiv:cond-mat/0403409), while its gaps are usually too narrow, and its spin splittings have had only one test against measurement (Sakano et al., arXiv:1205.3005)."}, "notes": ["The bands, and so the gap, were made self-consistent with spin–orbit coupling, with no atom moved.", "The crystal has an inversion, which with time reversal keeps every level twofold, so no band's spins are split.", "Coordinates of k are in the reciprocal axes of the conventional cell.", "The remaining notes are on the crystal's structure and ground state.", "The gap in r²SCAN is typically 20 to 30% too narrow, by our tests."], "structure": {"cell": {"a": 8.386, "b": 6.719, "c": 7.878}, "sites": [["Cs", "4c", 0.1317, 0.25, 0.1393], ["H", "4c", 0.2456, 0.25, 0.551], ["H", "4c", 0.4833, 0.25, 0.9424], ["P", "4c", 0.1167, 0.25, 0.6693], ["O", "8d", 0.1194, 0.057, 0.766]], "relaxed_in": "r²SCAN", "starting_structure": "a measured one from the Crystallography Open Database"}, "values": {"r²SCAN_gap_without_the_coupling_eV": 5.78, "r²SCAN_gap_with_the_coupling_eV": 5.77, "valence_top_at": "zone-boundary point k = (0, 0.5, 0.5)", "conduction_bottom_at": "near k = (0, 0, 0.46)", "valence_spin_splitting_meV": 0, "valence_spin_splitting_coefficient_α_eV_Å": 0, "conduction_spin_splitting_meV": 0, "conduction_spin_splitting_coefficient_α_eV_Å": 0}, "ground_state": {"method": "r²SCAN", "program": "dft", "energy_above_hull_meV_per_atom": 41, "magnetic_order": "none"}, "notes_on_the_results": {"notes": ["Without the coupling, neither edge is a threefold level that lies clear of the other bands, so no split-off energy is given."]}, "run_times": {"this_property": ["r²SCAN+SOC single point with band energies (24 atoms, 24 k-points, with a search for the band edges over many further k-points): 18 s on 16 vCPUs (AMD EPYC)."]}}